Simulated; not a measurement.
{"formula": "Cs2NpO4", "space_group": "I4/mmm", "property": "refractive index and optical absorption", "method": {"name": "r²SCAN by independent particles, moved to HSE06's gap, without excitons, local fields, phonons or spin–orbit coupling", "program": "dft", "known_error": "We have no test on magnets, and in our tests on 54 other crystals with direct gaps over 1.2 eV, it missed the refractive index measured below the gap by 3% on average."}, "notes": ["Spin–orbit coupling, which is left out, splits a partly filled f shell, and may change the gap and this spectrum markedly.", "The onsets share the error of HSE06's gap. We have no test on such magnets, and in our tests on four magnetic dioxides of actinides HSE06 missed the measured gap by 0.3 eV on average.", "The remaining notes are on the crystal's structure and ground state.", "A partly filled 5f shell has several states in r²SCAN, and a calculation can end in one that is up to 0.1 eV per atom above the lowest, with another gap and another ranking of the magnetic orders.", "The ground state's moments on neptunium are the spins alone, without the orbital moments that spin–orbit coupling brings. The real moments on neptunium, and their order, may be quite different, or they may vanish.", "r²SCAN puts the filled 5f levels of neptunium too high and the empty ones too low, so the real gap may be much wider than r²SCAN's, as it was by 1.5 to 2 eV in our tests of three dioxides.", "With spin–orbit coupling a gap in r²SCAN is usually too narrow, so it needn't be nearer the real one than the gap without.", "r²SCAN can choose the wrong magnetic order, or give one to a crystal that really has none."], "caution": "Some of these results are doubtful; see the notes after them.", "structure": {"cell": {"a": 4.376, "c": 14.939}, "sites": [["Cs", "4e", 0, 0, 0.3454], ["Np", "2a", 0, 0, 0], ["O", "4c", 0, 0.5, 0], ["O", "4e", 0, 0, 0.127]], "relaxed_in": "r²SCAN", "starting_structure": "a calculated one from the Materials Project"}, "values": {"refractive_index_at_long_wavelengths": 1.94, "electronic_permittivity": 3.77, "refractive_index_at_589_nm": 2.0, "refractive_index_at_589_nm_by_polarisation": {"across c": 2.01, "along c": 1.98}, "birefringence_at_long_wavelengths": 0.0, "birefringence_at_589_nm": 0.028, "abbe_number": 23, "onset_of_direct_absorption_at_1_per_μm_eV": 4.04, "onset_above_band_gap_eV": 0.72, "onset_of_direct_absorption_at_10_per_μm_eV": 4.11, "direct_absorption_at_589_nm_per_μm": 0, "efficiency_of_an_ideal_solar_cell_0.5_μm_thick_by_direct_absorption_percent": 0.0}, "ground_state": {"method": "r²SCAN", "program": "dft", "energy_above_hull_meV_per_atom": 0, "magnetic_order": "antiferromagnetic"}, "notes_on_the_results": {"notes": ["Every transition is moved up by 1.67 eV, which makes the least direct gap 3.33 eV, as in HSE06. That is also its band gap.", "The transition across r²SCAN's least direct gap is forbidden or nearly so: its Kane energy 2|p|²/m is under 0.01 eV. The first transition at that point whose mean Kane energy is 1 eV or more lies 0.75 eV higher.", "Direct absorption that is under 1 per μm, but can still matter in a thick piece, begins at the least direct gap of 3.33 eV.", "Some polarisation reaches 1 per μm at 4.04 eV, and at 4.65 eV all of them do, a spread of 0.61 eV. By axis, it is first reached at 4.04 eV across c and 4.65 eV along c.", "Up to 10 eV, the mean ε₂, smoothed by 0.1 eV, has 5 peaks, of which the lowest in energy and the most prominent are 3.5 at 4.5 eV, 3.1 at 6.5 eV, 3.0 at 8.1 eV and 3.6 at 9.5 eV.", "The shift exceeds the gap that it corrects, so the strength of the absorption near the edge is uncertain. Where that absorption is strong, the index is uncertain too, even at long wavelengths. In a magnet one shift for all transitions is crude, and those within an ion's own shell, which colour many such crystals, are missing. With Np, spin–orbit coupling could lower the edge by anything from almost nothing to about 1.2 eV, and no value from this spectrum is corrected for that. If p, d or f levels of Np form a band edge, spin–orbit coupling mixes them, which can brighten a weak or forbidden transition, though not one that parity forbids, and can shrink the spread between polarisations. r²SCAN misplaces the f levels of Np, so the transitions from or to them are unreliable."]}, "run_times": {"this_property": ["HSE06 single point with band energies, 2 runs (14 atoms, 36 k-points, bands at 5 k-points, spin-polarised): 2.9 to 4.9 min each on 16 vCPUs.", "PBEsol+U single point, 2 runs (14 atoms, 15 k-points, spin-polarised): 5 to 11 s each on 4 vCPUs (Intel Xeon 6975P-C).", "PBEsol+U search for the lowest filling of the orbitals (14 atoms, 15 k-points, spin-polarised, light settings): 13 s on 4 vCPUs (Intel Xeon 6975P-C).", "r²SCAN single point with independent-particle optics, 2 runs (14 atoms, 144 k-points, spin-polarised): 17 s (1 k-point for the optics, 47 empty bands) and 11 min (79 empty bands, k·p interpolation between the k-points) on 16 vCPUs (AMD EPYC).", "Together these used 5.2 vCPU-hours."]}}